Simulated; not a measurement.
{"material": "amorphous SiO₂/largely crystalline HfO₂ with an oxide layer of 50% La and 50% Lu, at 3.6×10¹⁴ cations/cm²", "family": "thinner and thicker dipole layers between amorphous silica and largely crystalline hafnia", "design": {"dopant": "Lu", "codopant": "La", "share": 50, "cations": 4}, "added_cations_1e14_per_cm2": {"La": 1.81, "Lu": 1.81}, "method": "Learned potentials made this structure. NEP89 quenched the two films, and PET-MAD relaxed them, and then, with every mass set to 25 u, melted the middle of the stack at 5000 K, held it at 3200 K for 4.5 ps, cooled it to 1400 K in 9 ps and then to 100 K, and relaxed it. r²SCAN at 500 eV (PAW, Γ point, dipole correction) then relaxed it for up to 12 steps, towards 0.12 eV/Å. Atoms tagged 0 stayed where the potentials put them, and those tagged 2 moved as one body. The undoped stacks' and crystalline oxides' values were calculated beforehand in the DFT code, with the same PAW files. A threshold shift is the vacuum step of a blank, which is the same stack with a layer of HfO₂, less this stack's. The blank's layer has as many cations as this one. What HSE06 adds to the blank is taken from a blank with eight. No cell was tested for whether bonds still join the silica to the hafnia.", "check_against_measurements": "At this dose the method failed its check. With La, Al and Y, mean shifts from the blank were 0.165 V off, where predicting no shift gives 0.166, though the three came out in the measured order. From the stack with no layer, which wasn't the check's zero, they were 0.05 V off. The measured values were interpolated or scaled from other doses, and the other elements and quantities are unchecked at this one. Measured with La alone, in other stacks: −55 mV for each 10¹⁴/cm² (Suarez-Segovia et al., IEEE Electron Device Letters), and −0.35 V from a cap of unknown dose (Sato et al., VLSI Symposium 2008). No measured shift was compared for Lu.", "limits": "There is no silicon channel, gate metal or fixed charge, and the layer was put at the interface by hand. The potentials have no explicit long-range electrostatics. PET-MAD's energies favour large dipoles more than r²SCAN's do, so it probably exaggerates differences between layers. The slab's free faces can set its gap. The melt's height is fixed by an assumed volume for each oxide, which the added thickness mostly repeats.", "note": "This is one small glass. Its step scatters from glass to glass by 0.6 to 1.2 V, depending on the layer, so only the mean of many is a prediction. A state's shares are as the DFT code divides it among the atoms, and another division would give other shares.", "zero_of_the_shifts": "The blank only adds HfO₂ to HfO₂, which should shift nothing, yet its vacuum step lies 0.21 ± 0.05 V from that of the stack with no layer, for an unknown cause. So the zero of these shifts is unsure by about that much, and those from the blank were mostly more negative than the measured ones.", "threshold_shift_of_all_cells_V": {"mean": -0.319, "standard_error": 0.07, "cells": 128, "mean_from_the_stack_with_no_layer": -0.106}, "r2SCAN": {"vacuum_step_hafnia_less_silica_eV": -0.984, "slab_gap_eV": 4.006, "highest_filled_state_shares": {"Si": 0.0, "O": 0.89, "Hf": 0.03, "Lu": 0.06, "La": 0.03}, "lowest_empty_state_shares": {"Si": 0.0, "O": 0.39, "Hf": 0.61, "Lu": 0.0, "La": 0.0}, "threshold_shift_V": -0.028, "largest_force_left_eV_per_angstrom": 0.078, "dopants": {"La": {"effective_coordination_number": 4.25, "oxygen_bond_angstrom": 2.347, "share_of_its_oxygens_on_Si": 0.44, "share_of_its_oxygens_on_Hf": 0.44}, "Lu": {"effective_coordination_number": 4.58, "oxygen_bond_angstrom": 2.185, "share_of_its_oxygens_on_Si": 0.22, "share_of_its_oxygens_on_Hf": 0.78}}, "Si_O_Si_bridges": 45, "oxygens_on_one_Si": 6, "O_O_bonds": 0}, "structure_from_the_learned_potentials": {"cell_angstrom": [10.5, 10.5, 28.0], "elements": "Si O Si Si Si O O O O Si O O Si O O O O O Si O O Si O O Si Si O Si O Si O O O O Si O O Si O Si O O O Si Si O Si Si Si O Si O O O Si O O O O O O O O Si O O O O O Si O O Hf O Hf O O O O O O Hf O O O Hf Hf O Hf O O Hf Hf Hf O O Hf O Hf O O Hf Hf Hf O Hf O O O Hf O O Hf Hf Hf O O O O O O Hf O O Hf O O O O O O O O O O Hf O O Hf Hf O O O O Lu O Lu La O O O O O La", "tags": "0000100111000100000111001101100111011011100001101100001110011011110010002212121222122121222221112111211221222211221221211221112222211111121111111111111111", "positions_angstrom": [[8.664, 9.329, 6.345], [10.185, 8.838, 6.284], [7.684, 6.596, 6.198], [7.259, 2.282, 8.624], [7.745, 8.834, 11.759], [2.057, 10.131, 6.266], [5.978, 1.662, 7.831], [3.037, 5.444, 11.76], [4.477, 7.598, 12.169], [2.802, 2.37, 9.229], [9.453, 3.037, 5.352], [3.985, 9.291, 7.742], [4.941, 5.082, 6.372], [9.928, 10.287, 9.313], [10.035, 4.465, 7.601], [1.264, 8.725, 8.33], [8.048, 9.364, 7.865], [1.68, 3.224, 8.398], [7.469, 8.053, 8.665], [2.468, 9.076, 14.93], [3.635, 7.291, 9.712], [2.719, 10.475, 14.091], [6.226, 5.941, 5.855], [8.746, 0.332, 5.735], [5.272, 4.401, 9.322], [4.083, 6.434, 11.043], [8.416, 2.32, 7.509], [9.16, 0.605, 10.469], [4.127, 3.258, 9.487], [5.539, 1.998, 6.285], [4.389, 0.881, 6.014], [0.876, 6.704, 12.18], [10.309, 7.76, 10.129], [7.952, 1.511, 9.895], [3.386, 0.126, 7.056], [2.33, 1.852, 10.701], [0.583, 5.121, 10.013], [2.026, 5.938, 6.219], [8.718, 10.124, 11.652], [4.775, 9.222, 11.927], [6.743, 3.699, 9.216], [6.88, 1.986, 5.362], [7.811, 8.13, 5.597], [4.512, 8.522, 9.043], [0.859, 4.606, 8.515], [10.339, 1.505, 11.212], [1.353, 0.817, 11.466], [1.22, 8.806, 6.709], [1.884, 5.634, 12.919], [5.285, 5.449, 10.557], [9.922, 4.499, 5.972], [8.8, 5.603, 5.576], [1.813, 5.718, 7.82], [5.887, 7.891, 8.524], [10.399, 6.352, 10.922], [0.901, 4.39, 13.307], [3.936, 10.061, 13.027], [4.932, 5.23, 7.975], [3.539, 5.602, 5.753], [1.443, 9.832, 10.786], [1.601, 0.598, 13.037], [0.9, 5.006, 5.455], [4.58, 9.55, 10.335], [0.511, 9.118, 9.664], [7.681, 8.199, 10.255], [9.0, 5.732, 11.308], [4.967, 3.49, 6.061], [1.839, 7.519, 5.966], [8.224, 7.84, 12.907], [8.409, 1.913, 5.938], [7.998, 6.759, 7.813], [3.024, 1.074, 8.299], [6.226, 5.223, 21.123], [7.337, 3.473, 20.832], [4.67, 0.135, 18.53], [10.059, 10.47, 20.635], [7.599, 2.069, 15.24], [7.668, 1.724, 22.646], [8.615, 8.568, 18.613], [4.859, 1.72, 22.598], [10.058, 3.466, 20.63], [3.561, 10.47, 22.221], [5.815, 5.812, 14.424], [2.089, 10.469, 20.829], [7.339, 10.475, 20.833], [1.736, 8.68, 16.874], [0.974, 1.72, 21.112], [5.986, 5.199, 19.07], [0.976, 8.72, 21.114], [2.417, 8.721, 22.644], [2.416, 1.723, 22.637], [8.813, 3.47, 22.219], [0.976, 5.219, 21.113], [10.19, 3.428, 18.468], [8.818, 1.782, 18.402], [9.029, 4.115, 16.932], [6.226, 8.724, 21.121], [8.465, 5.017, 14.35], [9.935, 6.974, 18.538], [5.883, 6.733, 17.127], [4.81, 10.473, 20.638], [4.504, 6.718, 18.523], [7.511, 6.866, 14.476], [8.813, 10.472, 22.221], [7.67, 5.221, 22.648], [1.959, 1.434, 17.042], [10.111, 1.721, 22.591], [4.86, 5.222, 22.597], [2.088, 6.97, 20.83], [6.223, 1.723, 21.122], [5.673, 8.751, 18.851], [0.998, 3.194, 16.842], [3.562, 6.969, 22.222], [3.559, 3.47, 22.221], [9.752, 10.382, 18.423], [10.056, 6.969, 20.631], [4.86, 8.72, 22.594], [8.548, 5.568, 18.956], [2.416, 5.22, 22.643], [8.329, 10.277, 16.91], [3.616, 1.98, 18.05], [8.816, 6.97, 22.222], [7.67, 8.726, 22.648], [0.811, 1.636, 18.941], [4.79, 3.525, 18.525], [3.543, 5.02, 18.272], [4.808, 6.97, 20.638], [10.111, 5.218, 22.587], [4.808, 3.47, 20.639], [2.088, 3.472, 20.826], [10.112, 8.715, 22.59], [2.532, 6.152, 14.311], [8.274, 6.935, 16.428], [3.402, 7.535, 17.021], [0.547, 10.424, 16.828], [7.004, 8.714, 17.131], [0.624, 5.212, 18.983], [7.338, 6.974, 20.838], [7.294, 1.56, 17.028], [7.392, 5.272, 17.463], [6.172, 3.58, 16.988], [0.734, 8.692, 18.9], [6.001, 1.726, 18.997], [0.501, 7.087, 16.769], [4.296, 7.263, 15.03], [6.3, 8.367, 15.212], [6.668, 3.722, 14.421], [0.25, 5.019, 15.506], [2.851, 1.127, 15.223], [5.842, 0.042, 16.944], [7.089, 3.244, 12.538], [2.92, 10.08, 17.821], [6.326, 9.458, 12.212], [9.097, 3.707, 12.185]]}, "structure_after_r2SCAN": {"cell_angstrom": [10.5, 10.5, 28.0], "elements": "Si O Si Si Si O O O O Si O O Si O O O O O Si O O Si O O Si Si O Si O Si O O O O Si O O Si O Si O O O Si Si O Si Si Si O Si O O O Si O O O O O O O O Si O O O O O Si O O Hf O Hf O O O O O O Hf O O O Hf Hf O Hf O O Hf Hf Hf O O Hf O Hf O O Hf Hf Hf O Hf O O O Hf O O Hf Hf Hf O O O O O O Hf O O Hf O O O O O O O O O O Hf O O Hf Hf O O O O Lu O Lu La O O O O O La", "tags": "0000100111000100000111001101100111011011100001101100001110011011110010002212121222122121222221112111211221222211221221211221112222211111121111111111111111", "positions_angstrom": [[8.664, 9.329, 6.345], [10.185, 8.838, 6.284], [7.684, 6.596, 6.198], [7.259, 2.282, 8.624], [7.744, 8.836, 11.751], [2.057, 10.131, 6.266], [5.978, 1.662, 7.831], [2.94, 5.409, 11.591], [4.405, 7.569, 12.141], [2.811, 2.374, 9.223], [9.453, 3.037, 5.352], [3.985, 9.291, 7.742], [4.941, 5.082, 6.372], [9.896, 10.269, 9.274], [10.035, 4.465, 7.601], [1.264, 8.725, 8.33], [8.048, 9.364, 7.865], [1.68, 3.224, 8.398], [7.469, 8.053, 8.665], [2.323, 8.901, 14.663], [3.609, 7.293, 9.665], [2.632, 10.348, 13.96], [6.226, 5.941, 5.855], [8.746, 0.332, 5.735], [5.278, 4.401, 9.319], [4.029, 6.422, 10.986], [8.416, 2.32, 7.509], [9.148, 0.578, 10.44], [4.146, 3.247, 9.473], [5.539, 1.998, 6.285], [4.389, 0.881, 6.014], [0.751, 6.641, 12.145], [10.274, 7.766, 10.091], [7.949, 1.512, 9.886], [3.386, 0.126, 7.056], [2.338, 1.863, 10.692], [0.503, 5.105, 9.995], [2.026, 5.938, 6.219], [8.708, 10.133, 11.646], [4.763, 9.194, 11.907], [6.764, 3.719, 9.189], [6.88, 1.986, 5.362], [7.811, 8.13, 5.597], [4.512, 8.522, 9.043], [0.859, 4.606, 8.515], [10.326, 1.507, 11.124], [1.328, 0.827, 11.409], [1.22, 8.806, 6.709], [1.756, 5.481, 12.732], [5.269, 5.463, 10.544], [9.922, 4.499, 5.972], [8.8, 5.603, 5.576], [1.813, 5.718, 7.82], [5.887, 7.891, 8.524], [10.291, 6.351, 10.861], [0.775, 4.208, 12.981], [3.896, 10.071, 12.933], [4.932, 5.23, 7.975], [3.539, 5.602, 5.753], [1.435, 9.846, 10.728], [1.512, 0.55, 12.972], [0.9, 5.006, 5.455], [4.587, 9.54, 10.322], [0.487, 9.118, 9.641], [7.674, 8.227, 10.243], [8.85, 5.778, 11.139], [4.967, 3.49, 6.061], [1.839, 7.519, 5.966], [8.246, 7.802, 12.846], [8.409, 1.913, 5.938], [7.998, 6.759, 7.813], [3.024, 1.074, 8.299], [5.979, 4.959, 20.775], [7.091, 3.209, 20.484], [4.434, -0.127, 18.203], [9.812, 10.206, 20.287], [7.33, 1.79, 14.869], [7.421, 1.46, 22.298], [8.375, 8.312, 18.276], [4.612, 1.456, 22.25], [9.811, 3.202, 20.283], [3.315, 10.206, 21.874], [5.672, 5.581, 14.102], [1.843, 10.205, 20.482], [7.092, 10.211, 20.485], [1.501, 8.434, 16.56], [0.727, 1.456, 20.764], [5.755, 4.934, 18.72], [0.729, 8.456, 20.766], [2.171, 8.457, 22.296], [2.17, 1.459, 22.29], [8.567, 3.206, 21.872], [0.729, 4.955, 20.765], [9.908, 3.184, 18.128], [8.569, 1.524, 18.037], [8.772, 3.844, 16.569], [5.98, 8.46, 20.773], [8.29, 4.776, 13.995], [9.693, 6.708, 18.189], [5.609, 6.464, 16.753], [4.563, 10.209, 20.29], [4.265, 6.444, 18.194], [7.374, 6.635, 14.188], [8.566, 10.208, 21.873], [7.423, 4.957, 22.301], [1.716, 1.187, 16.834], [9.865, 1.457, 22.243], [4.613, 4.958, 22.249], [1.841, 6.706, 20.483], [5.977, 1.459, 20.774], [5.454, 8.485, 18.52], [0.75, 2.932, 16.539], [3.315, 6.705, 21.875], [3.313, 3.206, 21.874], [9.504, 10.132, 18.08], [9.81, 6.705, 20.283], [4.613, 8.456, 22.246], [8.312, 5.271, 18.61], [2.17, 4.956, 22.295], [8.097, 10.02, 16.56], [3.347, 1.713, 17.88], [8.569, 6.707, 21.874], [7.423, 8.463, 22.3], [0.532, 1.377, 18.626], [4.564, 3.258, 18.182], [3.326, 4.749, 17.893], [4.562, 6.707, 20.29], [9.865, 4.954, 22.24], [4.562, 3.206, 20.291], [1.842, 3.208, 20.478], [9.865, 8.452, 22.242], [2.397, 5.889, 14.155], [8.053, 6.654, 16.136], [3.161, 7.312, 16.758], [0.316, 10.182, 16.507], [6.779, 8.482, 16.82], [0.381, 4.96, 18.623], [7.091, 6.71, 20.49], [7.044, 1.297, 16.662], [7.147, 5.003, 17.117], [5.936, 3.313, 16.633], [0.49, 8.418, 18.553], [5.78, 1.464, 18.64], [0.261, 6.84, 16.416], [4.177, 7.004, 14.818], [6.134, 8.125, 14.895], [6.46, 3.487, 14.058], [0.08, 4.748, 15.205], [2.783, 0.947, 15.123], [5.598, -0.228, 16.606], [6.887, 3.099, 12.159], [2.665, 9.823, 17.549], [6.31, 9.414, 12.209], [8.883, 3.658, 11.796]]}, "run_times": ["melt and quench of 2 cells with the learned potential PET-MAD, 64 runs (154 atoms): 2,233 to 4,545 s each on 4 vCPUs (AMD EPYC, Intel Xeon).", "r²SCAN relaxation, 128 runs (154 atoms): 103 to 852 s each on 16 vCPUs (AMD EPYC, Intel Xeon).", "HSE06 single point, 4 runs (154 atoms): 422 to 694 s each on 16 vCPUs (AMD EPYC)."]}